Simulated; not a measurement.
{"formula": "ZrNi2Pt", "space_group": "P4/mmm", "property": "optical response and colour of a metal", "method": {"name": "r²SCAN", "program": "dft", "known_error": "In our tests on 21 metals, its reflectance near 633 nm missed the measured one by 4 percentage points in the median, but by 19 to 28 in copper, TiN and AuAl₂, and in an earlier test by 38 in VN."}, "notes": ["The spectrum is that of independent particles, without local fields or spin–orbit coupling. The free electrons' damping isn't calculated, but taken as 0.1 eV. The transitions between bands are smeared by 0.1 eV, and their lifetimes, which would smooth peaks and dips, are left out.", "A reflectance is a flat surface's at normal incidence, and the colour is that of its mirror reflection in daylight. They and ε are means over polarisations. The film is free-standing and has that mean ε, and the sunlight is AM1.5G. The sphere is far smaller than the wavelength, and a value for a range is a mean over photon energy.", "The lowest plasmon is taken as the first energy at which ε₁ rises through zero with an ε₂ under 2, or under 5 if that zero is sharp. The strongest peak of energy loss can lie far higher. Over 8 eV ε₁ often grazes zero, so the plasmon can be many eV wide, and another zero could have counted. Its energy hasn't been tested against measurement."], "structure": {"cell": {"a": 3.87, "c": 3.755}, "sites": [["Zr", "1a", 0, 0, 0], ["Ni", "2e", 0, 0.5, 0.5], ["Pt", "1c", 0.5, 0.5, 0]], "relaxed_in": "r²SCAN", "starting_structure": "a calculated one from the Alexandria database"}, "values": {"unscreened_plasma_energy_of_free_electrons_eV": 2.42, "least_unscreened_plasma_energy_over_polarisations_eV": 2.16, "polarisation_of_plasmon_and_onset": "across c", "lowest_plasmon_eV": 14.77, "interband_onset_eV": null, "reflectance_percent": {"450 nm": 62, "550 nm": 62, "633 nm": 62, "650 nm": 62}, "permittivity_at_633_nm": {"ε1": 15, "ε2": 45}, "interband_ε2": {"0.5 eV": 4.6, "0.75 eV": 8.5, "1 eV": 17, "1.25 eV": 28, "1.5 eV": 44, "2 eV": 45, "3 eV": 30, "5 eV": 8.4}, "colour_CIELAB": {"L*": 83, "a*": 0, "b*": 0, "C*": 0}, "sunlight_absorbed_by_an_opaque_piece_percent": 40, "daylight_through_a_10_nm_film_percent": 10, "width_of_hyperbolic_range_eV": 0.0, "absorption_of_a_small_sphere_in_water_um2_per_um3": {"400 to 700 nm": 7.1, "700 to 1350 nm": 1.6}, "mean_interband_ε2_from_800_to_2500_nm": 21}, "ground_state": {"method": "r²SCAN", "program": "dft", "energy_above_hull_meV_per_atom": 30, "magnetic_order": "none"}, "notes_on_the_results": {"notes": ["The free electrons' plasma energy is 2.42 eV (2.5 across c and 2.2 along c). The plasmon is given for light polarised across c, where the crystal conducts best. That polarisation's ε₁ first rises through zero at 0.40 eV, but with an ε₂ of 15 that is too damped to count as a plasmon. The lowest zero that is sharp, or has little loss, is the plasmon at 14.77 eV.", "Up to 8 eV, the mean ε₂ of the transitions between bands has a local peak of 46 at 1.6 eV. For light polarised across c, the ε₂ of the transitions between bands is already over 1 at 0.3 eV, the lowest energy that is looked at, so no onset is given. A clear window, in which it stays under 1 just above the plasmon, is looked for only where the plasmon lies under 5 eV.", "At 633 nm, depending on the polarisation, it reflects 64% across c and 58% along c, a contrast of 6 points.", "The absorption of a small sphere of it in water has no strong, clear peak between 0.5 and 5 eV, but rises to 63 μm² per μm³ by 5 eV. The sphere's plasmon needs ε₁ near −3.5 and a small ε₂.", "From 2.44 eV to 2.79 eV, ε₁ is negative for one polarisation and positive for another, and that is the widest of several such stretches. But to count as hyperbolic it has to be larger in size than ε₂ in both, and no such range is 0.05 eV wide. Within that stretch it comes nearest at 2.68 eV, where ε is −2.2 + 32i across c and 2.0 + 33i along c.", "The remaining notes are on the crystal's structure and ground state.", "The crystal lies 30 meV per atom above another structure of this formula, one built by analogy with a form of ZrPd₂Pt, in space group Cmcm.", "Spin–orbit coupling takes the ground state's density of states at the Fermi level from 0.31 to 0.20 per eV per atom."]}, "run_times": {"this_property": ["r²SCAN single point with independent-particle optics (4 atoms, 1,008 k-points, 252-point k-mesh for the optics, 74 bands, k·p interpolation between the k-points): 1.7 min on 4 vCPUs (Intel Xeon)."]}}